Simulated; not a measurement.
{"formula": "VMoCo6", "space_group": "P-6m2", "property": "magnetic ordering temperature, exchange couplings and magnons", "method": {"name": "r²SCAN linear response, with a classical Monte Carlo", "program": "The DFT code and UppASD 6.0.2"}, "notes": ["The spins are turned slightly, with all the electrons free to relax, and the energy is mapped on E = −Σ J e·e over pairs of unit vectors, so a positive J favours parallel spins.", "The model leaves out anisotropy, which can hold a collinear order against a small gain.", "The Curie–Weiss temperature is much rougher than an ordering temperature, and can have the wrong sign where couplings compete.", "A coupling's neighbours are the number of such pairs that an atom of its first site has, on average.", "An element's sites are numbered as they come in the structure.", "The remaining notes are on the crystal's structure and ground state.", "r²SCAN puts the magnetic metals Cr, Fe and Co too low in energy beside many of their compounds, so one that has been made can seem unstable, most of all where that element is among its competing phases.", "r²SCAN can give a metal moments that are too large, or that the real one lacks, and can choose the wrong order."], "caution": "Some of these results are doubtful; see the notes after them.", "values": {"curie_temperature_K": null, "mean_field_temperature_K": null, "curie_weiss_temperature_K": -642, "model_keeps_the_order": false, "magnon_bandwidth_meV": null, "mean_spins_with_what_they_induce_μB": {"V": 0.94, "Co1": 0.59, "Co2": 0.71}, "chief_couplings": [{"pair": "Co1–Co1", "distance_Å": 2.44, "neighbours": 2, "spins": "parallel", "J_meV": -3.1}, {"pair": "Co1–Co2", "distance_Å": 2.47, "neighbours": 4, "spins": "parallel", "J_meV": 8.6}, {"pair": "Co1–Co2", "distance_Å": 3.48, "neighbours": 2, "spins": "parallel", "J_meV": 4.2}, {"pair": "Co2–Co2", "distance_Å": 2.47, "neighbours": 2, "spins": "parallel", "J_meV": -5.2}, {"pair": "Co2–Co2", "distance_Å": 2.55, "neighbours": 2, "spins": "parallel", "J_meV": 5.5}, {"pair": "Co2–Co2", "distance_Å": 4.04, "neighbours": 2, "spins": "parallel", "J_meV": 11.1}, {"pair": "V–Co2", "distance_Å": 2.5, "neighbours": 6, "spins": "opposed", "J_meV": -20.9}, {"pair": "V–Co2", "distance_Å": 4.32, "neighbours": 12, "spins": "opposed", "J_meV": -5.5}, {"pair": "V–Co1", "distance_Å": 2.51, "neighbours": 6, "spins": "opposed", "J_meV": -14.7}, {"pair": "V–V", "distance_Å": 4.04, "neighbours": 2, "spins": "parallel", "J_meV": -10.8}]}, "structure": {"cell": {"a": 5.024, "c": 4.037}, "sites": [["V", "1a", 0, 0, 0], ["Mo", "1d", "1/3", "2/3", 0.5], ["Co", "3j", 0.5047, 0.4953, 0], ["Co", "3k", 0.8306, 0.1694, 0.5]], "relaxed_in": "r²SCAN", "starting_structure": "a guess, made by putting other elements into a structure that a learned potential had relaxed, and scaling its cell"}, "ground_state": {"method": "r²SCAN", "program": "dft", "energy_above_hull_meV_per_atom": 92, "magnetic_order": "ferrimagnetic"}, "notes_on_the_results": {"notes": ["In this calculation it is a metal. The moment on Mo (0.48 μB) counts as induced, and not as a spin. Induced moments are by Hirshfeld's partitioning.", "All of one atom's couplings add up to: V +320, Co1 +44.3, Co2 +60.0 meV. In such a sum each counts as positive where it favours this order. The model fades them out between 12 and 24 Å, and each sum is of the faded ones, though the chief couplings are given whole. In the model, parallel spins lie 111 meV per spin above this order, with the structure held.", "Cooled in UppASD, the model ends in a spiral or canted state, 1.4 meV per spin below this order. That gain is 3.1% of the cooled state's energy. In that state the Co1–Co2 pairs at 2.47 Å that are parallel in this order have a mean cosine of +0.84, and the V–Co2 pairs at 4.32 Å that are opposed in this order have a mean cosine of −0.66.", "In a classical Monte Carlo (UppASD) the cooled state orders at 298 K, against 471 K in mean field. Since that state isn't the collinear order that was calculated, neither of its temperatures is given as a value. Couplings from small turns may not hold so far from the calculated order, so they suggest only that turning some spins would lower it. Moments this small change their size as they turn, which the model leaves out, so the temperatures may be wrong by a factor of two or more. In a ferrimagnet the Curie–Weiss temperature describes only the susceptibility far above the transition, and says little about the transition itself.", "The response is on a k-mesh of 1,200 points, with a smearing of 0.1 eV.", "A metal's distant couplings converge slowly. In our test on 142 metals of up to 16 atoms, by the force theorem, a k-mesh 1.5 times as fine, with the couplings faded out by 36 Å, changed the mean-field temperature by a median 1%. It changed those stiffnesses and magnon speeds that we would give as values by a median 3%, and one in ten by over 14%, and it reversed the order's stability against small turns in 9 of the metals."]}, "run_times": {"this_property": ["r²SCAN single point (8 atoms, 189 k-points, spin-polarised, light settings): 17 s on 4 vCPUs (Intel Xeon).", "r²SCAN single point with exchange couplings (8 atoms, 1,200 k-points, spin-polarised): 17 min on 8 vCPUs (Intel Xeon).", "UppASD, classical Heisenberg Monte Carlo temperature scan with the model's ground state (7 spins and 16,115 couplings per cell, supercells of some thousands of spins): 19 min on 4 vCPUs (AMD EPYC).", "Together these used 3.6 vCPU-hours."]}}